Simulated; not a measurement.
{"formula": "BaSr3Co4O12", "space_group": "P1", "property": "effective masses", "method": {"name": "r²SCAN+U without spin–orbit coupling or phonons, as the bare bands' conductivity masses, averaged over each edge's carriers at 300 K", "program": "The DFT code and BoltzTraP2 26.3.1"}, "notes": ["A carrier's mass is the harmonic mean over directions.", "The distance to the next band is the least at one k-point, among the states within 0.1 eV of the edge.", "A density-of-states mass is that of one band with both spins which would hold as many carriers.", "The moments are held in their order, which a real crystal may have lost at 300 K. Another order, even of nearly the same energy, can halve or double a heavy mass.", "These masses can depend strongly on the U, and with the same U two codes differed by a quarter in one of our tests. Real carriers in such a crystal may hop as small polarons, which are left out.", "Coordinates of k are in the reciprocal axes of the conventional cell.", "The remaining notes are on the crystal's structure and ground state.", "In our tests on oxides, the gap in r²SCAN with a U missed measured ones by 0.5 eV on average, and was about as often too wide as too narrow.", "r²SCAN+U can choose the wrong magnetic order, or give one to a crystal that really has none.", "With a U, an order of the d orbitals can distort a crystal far more than it really does."], "caution": "Some of these results are doubtful; see the notes after them.", "values": {"electron_mass_mₑ": 10, "electron_masses_by_direction_mₑ": {"at 17° from a": 6.6, "at 16° from b": 12, "at 16° from [111]": 20}, "electron_density_of_states_mass_mₑ": 4.8, "effective_density_of_conduction_states_at_300_K_per_cm3": 2.6e+20, "conduction_bottom_at": "zone-boundary point k = (0, 0.5, −0.5)", "distance_to_the_next_conduction_band_of_its_spin_eV": 0.02, "distance_to_the_conduction_bottom_of_the_other_spin_eV": 0.08, "hole_mass_mₑ": 4.6, "hole_masses_by_direction_mₑ": {"at 13° from b": 2.8, "at 2° from the normal to the bc plane": 4.6, "at 13° from the normal to the ab plane": 12}, "hole_density_of_states_mass_mₑ": 3.0, "effective_density_of_valence_states_at_300_K_per_cm3": 1.3e+20, "valence_top_at": "Γ", "distance_to_the_next_valence_band_of_its_spin_eV": 0.11, "distance_to_the_valence_top_of_the_other_spin_eV": 0.1}, "structure": {"cell": {"a": 4.857, "b": 5.493, "c": 9.394, "alpha": 90.08, "beta": 90.68, "gamma": 90.03}, "sites": [["Ba", "1a", 0, 0, 0], ["Sr", "1a", 0.012, 0.5001, 0.5017], ["Sr", "1a", 0.5037, 0.4985, 0.1692], ["Sr", "1a", 0.5166, 0.9992, 0.6674], ["Co", "1a", 0.1762, 0.4996, 0.8305], ["Co", "1a", 0.3529, 0.9995, 0.3407], ["Co", "1a", 0.6762, 0.4997, 0.8301], ["Co", "1a", 0.8533, 0.9998, 0.3405], ["O", "1a", 0.095, 0.2271, 0.2662], ["O", "1a", 0.1063, 0.772, 0.2662], ["O", "1a", 0.119, 0, 0.4923], ["O", "1a", 0.4082, 0.4998, 0.6797], ["O", "1a", 0.4323, 0.7233, 0.9081], ["O", "1a", 0.4355, 0.2757, 0.9077], ["O", "1a", 0.5893, 0.0002, 0.1886], ["O", "1a", 0.6078, 0.2251, 0.4153], ["O", "1a", 0.6177, 0.7742, 0.415], ["O", "1a", 0.9141, 0.7223, 0.7521], ["O", "1a", 0.9174, 0.277, 0.7519], ["O", "1a", 0.9365, 0.4999, 0.9828]], "relaxed_in": "r²SCAN+U (U = 2.3 eV on Co)", "starting_structure": "a calculated one from the Materials Project"}, "ground_state": {"method": "r²SCAN+U", "program": "dft", "energy_above_hull_meV_per_atom": 8, "magnetic_order": "ferrimagnetic"}, "notes_on_the_results": {"notes": ["The gap of these bands, 1.54 eV, is well under HSE06's, 2.75, but HSE06 can overstate the gaps of such compounds, so either may be the nearer.", "The remaining notes are on the crystal's structure and ground state.", "The crystal's relaxation moved far from the starting structure.", "The crystal's structure is within 0.1 Å of space group Pm.", "The crystal's relaxation began in space group Pmm2 with 20 atoms in the primitive cell, and didn't keep that symmetry.", "Its opposed Co moments are equal, as in an antiferromagnet, and it counts as ferrimagnetic only because no symmetry relates their sites.", "The pattern of the opposed spins is in doubt, since the order that was lowest in rougher runs seems to lack a change of structure by which the ground state gained."], "on_the_method": {"known_error": "We have no test on magnets or on bands as narrow as its electrons' and holes', whose masses depend strongly on the functional and the U, and whose real carriers often hop as small polarons."}}, "run_times": {"this_property": ["r²SCAN+U single point with band energies, 5 runs (20 atoms, 144 k-points, spin-polarised): from 69 s (bands at 105 k-points) to 3.2 min (bands at 320 k-points) on 16 vCPUs (AMD EPYC), summing to 9.6 min.", "BoltzTraP2, band interpolation and Boltzmann transport (20 atoms, 18 bands, 473 irreducible k-points): 12 s on 4 vCPUs (AMD EPYC).", "Together these used 2.6 vCPU-hours."]}}